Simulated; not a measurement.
{"formula": "Gd2O3", "space_group": "P-3m1", "property": "effective masses", "method": {"name": "r²SCAN without spin–orbit coupling or phonons, as the bare bands' conductivity masses, averaged over each edge's carriers at 300 K", "program": "The DFT code and BoltzTraP2 26.3.1", "known_error": "We have no test on magnets, whose masses depend strongly on the functional."}, "notes": ["A carrier's mass is the harmonic mean over directions.", "The distance to the next band is the least at one k-point, among the states within 0.1 eV of the edge.", "The masses are averaged over magnetic domains.", "Spin–orbit coupling on its heavy atoms can change the masses markedly.", "The moments are held in their order, which a real crystal may have lost at 300 K. Another order, even of nearly the same energy, can halve or double a heavy mass.", "The remaining notes are on the crystal's structure and ground state.", "A real form can lie above another if it is made at high pressure or temperature. DFT can also misrank two forms, as r²SCAN puts rutile above anatase, and hcp Co above bcc.", "The gap in r²SCAN is typically 20 to 30% too narrow, by our tests.", "r²SCAN can choose the wrong magnetic order, or give one to a crystal that really has none."], "caution": "Some of these results are doubtful; see the notes after them.", "structure": {"cell": {"a": 3.726, "c": 5.903}, "sites": [["Gd", "2d", "1/3", "2/3", 0.2481], ["O", "1a", 0, 0, 0], ["O", "2d", "1/3", "2/3", 0.6458]], "relaxed_in": "r²SCAN", "starting_structure": "a calculated one from the Materials Project"}, "values": {"electron_mass_mₑ": 2.4, "electron_masses_by_direction_mₑ": {"in the ab plane": 2.4, "along c": 2.3}, "electron_density_of_states_mass_mₑ": 3.3, "effective_density_of_conduction_states_at_300_K_per_cm3": 1.5e+20, "distance_to_the_next_conduction_band_of_its_spin_eV": 0.21, "hole_mass_mₑ": 1.9, "hole_masses_by_direction_mₑ": {"in the ab plane": 2.7, "along c": 1.2}, "hole_density_of_states_mass_mₑ": 2.1, "effective_density_of_valence_states_at_300_K_per_cm3": 7.5e+19, "distance_to_the_next_valence_band_of_its_spin_eV": 0.13}, "ground_state": {"method": "r²SCAN", "program": "dft", "energy_above_hull_meV_per_atom": 30, "magnetic_order": "antiferromagnetic"}, "notes_on_the_results": {"notes": ["The conduction bottom may be gadolinium's empty 4f level, as it chiefly was in 13 of the 29 crystals with Gd and a gap over 4 eV whose edges we analysed. The electrons' masses then depend strongly on where that level falls, and in one repeat a second code's was nearly three times as heavy.", "The magnetic cell is twice as large as the crystal's primitive cell. That folds the bands, so the next band can be the same one, brought from another wavevector.", "The remaining notes are on the crystal's structure and ground state.", "The crystal lies 30 meV per atom above another structure of this formula, a measured one (COD 4004084) in space group Ia-3."]}, "run_times": {"this_property": ["r²SCAN single point with band energies, 6 runs (10 atoms, 400 k-points, spin-polarised): from 26 s (bands at 1 k-point) to 52 s (bands at 320 k-points) on 16 vCPUs (AMD EPYC), summing to 3.7 min.", "BoltzTraP2, band interpolation and Boltzmann transport (10 atoms, 16 bands, 636 irreducible k-points): 15 s on 4 vCPUs (Intel Xeon).", "Together these used 61 vCPU-minutes."]}}